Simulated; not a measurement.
{"formula": "Y6Au2Se", "space_group": "P2_1/c", "property": "magnetic ground state among collinear orders", "method": {"name": "r²SCAN", "program": "dft", "known_error": "On metals with no moment on V to Ni or in an f shell in our tests, it told rightly whether a magnet has a net moment or is an antiferromagnet in 4 of 7, gave moments to 7 of 18 that have no magnetic order, and made weak magnets' moments several times too large. Its competing phases and elements may have used any of our builds. Put on one zero, their energies agreed within 0.13 meV per atom in nine of ten, but about one magnetic run in fifty ended in another state."}, "notes": ["The moments are spins alone, and a site's is that within a sphere whose radius is about 0.4 of its atom's shortest bond.", "A label such as Y1 counts that element's sites, in the structure's order.", "The values with spin–orbit coupling rest on a further run, with no atom moved and the spins started along c. All the others leave it out.", "The polarisation is averaged over about 0.1 eV."], "caution": "Some of these results are doubtful; see the notes after them.", "values": {"magnetic_order": "ferromagnetic", "kind_of_order_is_decided_in_this_method": false, "net_moment_μB_per_formula_unit": 1.45, "magnetisation_T": 0.067, "site_moments_μB": {"Y1": 0.08, "Y2": 0.08, "Y3": 0.06}, "spin_polarisation_at_fermi_level_percent": 2, "with_spin_orbit": {"net_spin_moment_μB_per_formula_unit": 1.57}, "without_it_on_the_same_k_points": {"net_spin_moment_μB_per_formula_unit": 1.46}, "list_of_orders": [{"order": "parallel spins", "energy_meV_per_magnetic_atom": 0}, {"order": "no moments", "energy_meV_per_magnetic_atom": 18.1}]}, "structure": {"cell": {"a": 6.623, "b": 7.413, "c": 11.962, "beta": 120.84}, "sites": [["Y", "4e", 0.1066, 0.0399, 0.2593], ["Y", "4e", 0.2425, 0.6658, 0.0685], ["Y", "4e", 0.4085, 0.1968, 0.0699], ["Au", "4e", 0.3252, 0.1121, 0.7645], ["Se", "2a", 0, 0, 0]], "relaxed_in": "r²SCAN", "starting_structure": "a calculated one from the Alexandria database"}, "ground_state": {"method": "r²SCAN", "program": "dft", "energy_above_hull_meV_per_atom": 49}, "notes_on_the_results": {"notes": ["A rougher run with slight opposed spins ended close enough in energy to parallel spins that those may not be the lowest, so the kind of order isn't decided.", "By their coarse meshes of k-points, the list's energies can be several meV off.", "The pairs that Se bridges at over 140° are Y–Se–Y at 5.60 to 5.67 Å (180°). DFT often gives a metal weak moments that the real one lacks, so this one's may not be real.", "This is the lowest state found from ten collinear starts. The list's distances and energies, per Y, are from rougher runs with fewer k-points, on the structure relaxed from parallel spins. With the two compared states relaxed and with the full k-points, the best other state lies 16.7 meV per Y higher. One rougher run, whose opposed spins are slight within the atomic spheres, ended 4.2 meV per Y above parallel spins, and isn't counted among the other states. So parallel spins may lead by less or not at all."]}}